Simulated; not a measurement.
{"formula": "MnPS3", "space_group": "C2/m", "property": "vacancy", "of": {"defect": "P vacancy", "charge": 0}, "method": {"name": "r²SCAN+rVV10 supercell, relaxed in a fixed cell", "program": "dft", "known_error": "In 25 pure metals the vacancy's energy was 0.3 eV from the measured one on average and up to 1.1 eV off, and five vacancies other than O's in compounds with a gap were 0.2 to 1.1 eV too low; no alloy or metallic compound was checked, and of magnetic compounds only two oxides, whose O vacancies were 0.3 and 0.9 eV too high."}, "notes": ["It is in an antiferromagnetic supercell of 60 atoms that repeats every 10.4 Å.", "In the compound the chemical potential of P is at most its element's, and wherever it is lower, the vacancy costs less by as much.", "Only the neutral defect was calculated, though in a crystal with a gap a charged one may cost less.", "The remaining notes are on the crystal's structure and ground state.", "Without a U, the gap in r²SCAN+rVV10 of a compound with moments on an open d shell can be several times too narrow.", "r²SCAN+rVV10 can choose the wrong magnetic order, or give one to a crystal that really has none."], "values": {"formation_energy_with_its_atom_put_in_its_element_eV": 2.53, "the_same_with_no_atom_moved_eV": 6.08, "element_as": "black P (space group Cmce; measured enthalpies usually start from red P or else from white P, which lies higher)", "change_of_net_moment_muB": 3.0}, "structure": {"cell": {"a": 6.03, "b": 10.45, "c": 6.781, "beta": 107.02}, "sites": [["Mn", "4g", 0, 0.1673, 0], ["P", "4i", 0.4438, 0, 0.8305], ["S", "4i", 0.2558, 0, 0.248], ["S", "8j", 0.2449, 0.3373, 0.2497]], "relaxed_in": "r²SCAN+rVV10", "starting_structure": "a calculated one from the Materials Project"}, "ground_state": {"method": "r²SCAN+rVV10", "program": "dft", "energy_above_hull_meV_per_atom": 0, "magnetic_order": "antiferromagnetic"}, "notes_on_the_results": {"notes": ["Relaxing moves the nearest atoms: 3 S by 0.17 Å inwards; 1 P by 1.10 Å inwards. The distances that shorten by 0.4 Å or more, to under 3.6 Å, are 3 P–S from 3.35 to 2.25 Å, 3 S–S from 3.78 to 3.06 Å and 3 S–S from 3.78 to 3.27 Å.", "The crystal's gap in r²SCAN+rVV10 is 1.88 eV, and the vacancy leaves 4.0 empty states in it, about 1.0 eV above the valence band. Further empty levels lie down to about 0.3 eV under the conduction band, and its filled levels lie up to about 0.2 eV above the valence band.", "A learned potential (PET-OMat) gave DFT its first guess, and found no other low minimum by pushing the atoms around this vacancy. From the undistorted crystal, DFT reached the same energy. Four further starting structures for DFT had a new bond between two of the vacancy's anions, or one anion moved into the empty site. Those gave no clearly lower form. Also relaxed: the same site from a starting structure with an anion in the empty site, 0.52 eV higher (its largest move is S's 1.69 Å, its shortest new contact is S–S at 2.04 Å and its highest filled level lies about 0.5 eV above the valence band); the same site from a starting structure with bonded anions, 0.56 eV higher (its largest move is S's 1.70 Å, its shortest new contact is S–S at 2.04 Å and its highest filled level lies about 0.5 eV above the valence band); the same site from a starting structure with bonded anions, 0.61 eV higher (its largest move is S's 1.67 Å, its shortest new contact is S–S at 2.04 Å and its highest filled level lies about 0.5 eV above the valence band). A hybrid might put the form with bonded anions lowest, since a functional without exact exchange favours holes that are spread out. HSE with 34.5% exact exchange and spin–orbit coupling puts the Te–Te pair of CdTe's Cd vacancy 0.52 eV under the tetrahedral form (Kavanagh et al., arXiv:2103.00984)."]}, "run_times": {"this_property": ["The learned potential PET-OMat, relaxations of a supercell with a vacancy (59 atoms, 1 defect position): 37 s on 16 vCPUs (Intel Xeon).", "r²SCAN+rVV10 relaxation in a fixed cell, 7 runs (6 k-points, spin-polarised): from 44 s (60 atoms, 6 steps) to 2.1 min (59 atoms, 18 steps) on 16 vCPUs, summing to 9.0 min.", "r²SCAN+rVV10 single point, 3 runs (spin-polarised): from 8 s (10 atoms, 96 k-points) to 42 s (59 atoms, 6 k-points) on 16 vCPUs, summing to 91 s.", "r²SCAN+rVV10 single point (10 atoms, 36 k-points, spin-polarised): 9 s on 4 vCPUs (AMD EPYC).", "Together these used 3.0 vCPU-hours.", "Its runs, timed or not, include those on the perfect crystal, but not any shared ones behind its element's energy."]}}